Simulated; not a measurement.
{"formula": "C16H14K2N6O5", "space_group": "C2", "property": "band gap under pressure", "method": {"name": "r²SCAN+rVV10, from cells of slightly less and more volume with the shape and atoms relaxed, at 0 K", "program": "dft", "known_error": "In our tests of r²SCAN on nine mostly stiff crystals without moments, the gap's dE/d ln V was on average 1.0 eV from the measured one and its dE/dP 7 meV per GPa, though a soft crystal's error per GPa can be many times that."}, "notes": ["Its molecules, chains or layers are only weakly bound to one another, so the modulus, and any slope per GPa, is rough.", "The remaining notes are on the crystal's structure and ground state.", "The gap in r²SCAN+rVV10 is typically 20 to 30% too narrow, by our tests."], "caution": "Some of these results are doubtful; see the notes after them.", "structure": {"cell": {"a": 11.877, "b": 4.532, "c": 17.212, "beta": 106.69}, "sites": [["K", "4c", 0.1185, -0.0122, 0.9302], ["C", "4c", 0.0072, 0.7116, 0.3872], ["C", "4c", 0.0297, 0.8861, 0.3263], ["C", "4c", 0.0978, 0.5344, 0.4312], ["C", "4c", 0.1403, 0.8798, 0.312], ["C", "4c", 0.1925, 0.9543, 0.1283], ["C", "4c", 0.212, 0.1414, 0.2056], ["C", "4c", 0.2085, 0.5306, 0.4161], ["C", "4c", 0.2326, 0.7027, 0.3564], ["O", "2a", 0, 0.3696, 0], ["O", "4c", 0.1082, 0.7758, 0.1118], ["O", "4c", 0.2365, 0.5003, 0.9119], ["N", "4c", 0.021, 0.1909, 0.228], ["N", "4c", 0.0404, 0.0805, 0.7274], ["N", "4c", 0.1301, 0.0757, 0.2508], ["H", "4c", 0.0485, 0.5034, 0.0409], ["H", "4c", 0.0779, 0.7132, 0.6014], ["H", "4c", 0.0848, 0.3916, 0.4784], ["H", "4c", 0.2024, 0.374, 0.1886], ["H", "4c", 0.1835, 0.1964, 0.6567], ["H", "4c", 0.1987, 0.6042, 0.7557], ["H", "4c", 0.2239, 0.8877, 0.547]], "relaxed_in": "r²SCAN+rVV10", "starting_structure": "a measured one from the Crystallography Open Database"}, "values": {"gap_slope_with_pressure_meV_per_GPa": -120, "gap_slope_with_log_volume_eV": 1.81, "least_direct_gap_slope_with_log_volume_eV": 0.94, "hydrostatic_bulk_modulus_GPa": 15.1}, "ground_state": {"method": "r²SCAN+rVV10", "program": "dft", "energy_above_hull_meV_per_atom": 212, "band_gap_eV": 3.27, "magnetic_order": "none"}, "notes_on_the_results": {"notes": ["With 2% less and more volume (steps of 0.02 in ln V), and the shape and atoms relaxed, the pressure changes by +0.33 and −0.28 GPa, which is a bulk modulus of 15.1 GPa. Each 1% of volume changes a by 0.40%, b by 0.10% and c by 0.39%, and the angles too.", "The r²SCAN+rVV10 gap changes by −36 meV when squeezed and by +36 meV when stretched, so dE/d ln V is 1.81 eV and dE/dP is −120.3 meV per GPa.", "The least direct gap changes by −22 meV when squeezed and by +15 meV when stretched, so its dE/d ln V is 0.94 eV and its dE/dP is −62.1 meV per GPa.", "A slope of under 1 eV in the volume is within the method's error, so even its sign is unsure.", "The remaining notes are on the crystal's structure and ground state.", "Its volume ends 7% smaller than in the measured structure from which it began. The calculation leaves out thermal and zero-point expansion."]}, "run_times": {"this_property": ["r²SCAN+rVV10 relaxation in a fixed cell, 7 runs (43 atoms, 120 k-points): from 18 s (1 step) to 2.5 min (6 steps) on 16 vCPUs (AMD EPYC), summing to 9.7 min.", "r²SCAN+rVV10 single point with band energies, 3 runs (43 atoms, 25 k-points, bands at 44 k-points): 16 to 19 s each on 16 vCPUs (AMD EPYC), summing to 52 s.", "Together these used 2.8 vCPU-hours."]}}